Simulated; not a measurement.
{"formula": "Cs3TaTe4", "space_group": "I-43m", "property": "effective masses", "method": {"name": "r²SCAN+rVV10 without spin–orbit coupling or phonons, as the bare bands' conductivity masses, averaged over each edge's carriers at 300 K", "program": "The DFT code and BoltzTraP2 26.3.1", "known_error": "In our tests against HSE06 with spin–orbit coupling, r²SCAN's mean masses were 8% off for the electrons of 12 semiconductors and 13% off for the holes of nine, which were mostly too light."}, "notes": ["The distance to the next band is the least at one k-point, among the states within 0.1 eV of the edge.", "Spin–orbit coupling on its heavy atoms can change the masses markedly.", "Spin–orbit coupling splits a degenerate valence top, and in our tests on nine cubic crystals made the holes' density-of-states mass 1.8 times lighter.", "The remaining notes are on the crystal's structure and ground state.", "The gap in r²SCAN+rVV10 is typically 20 to 30% too narrow, by our tests.", "With spin–orbit coupling a gap in r²SCAN+rVV10 is usually too narrow, so it needn't be nearer the real one than the gap without."], "caution": "The crystal's structure or ground state is in some doubt; see the notes after the results.", "values": {"electron_mass_mₑ": 0.91, "electron_density_of_states_mass_mₑ": 1.4, "effective_density_of_conduction_states_at_300_K_per_cm3": 4.3e+19, "conduction_bottom_at": "H", "distance_to_the_next_conduction_band_eV": 0.0, "hole_mass_mₑ": 1.3, "hole_density_of_states_mass_mₑ": 2.6, "effective_density_of_valence_states_at_300_K_per_cm3": 1e+20, "valence_top_at": "H", "distance_to_the_next_valence_band_eV": 0.0}, "structure": {"cell": {"a": 9.079}, "sites": [["Cs", "6b", 0, 0.5, 0.5], ["Ta", "2a", 0, 0, 0], ["Te", "8c", 0.1667, 0.1667, 0.1667]], "relaxed_in": "r²SCAN+rVV10", "starting_structure": "a calculated one, made by putting other elements into a structure from the Materials Project or the Crystallography Open Database and relaxing it with the learned potential PET-OMat"}, "ground_state": {"method": "r²SCAN+rVV10", "program": "dft", "energy_above_hull_meV_per_atom": 62, "magnetic_order": "none"}, "notes_on_the_results": {"notes": ["Two bands meet at the conduction bottom, to within 5 meV.", "Three bands meet at the valence top, to within 5 meV.", "The remaining notes are on the crystal's structure and ground state.", "The crystal lies 62 meV per atom above another structure of this formula, one built by analogy with a form of Cs₃TaO₄, in space group Pnma."]}, "run_times": {"this_property": ["r²SCAN+rVV10 single point with band energies, 2 runs (8 atoms, 3×3×3 k-mesh): 17 s (bands at 16 k-points) and 25 s (bands at 37 k-points) on 4 vCPUs (Intel Xeon).", "r²SCAN+rVV10 single point with band energies, 3 runs (8 atoms, 3×3×3 k-mesh): from 5 s (bands at 54 k-points) to 49 s (bands at 320 k-points) on 16 vCPUs, summing to 80 s.", "BoltzTraP2, band interpolation and Boltzmann transport (8 atoms, 5 bands, 87 irreducible k-points): 3 s on 4 vCPUs (AMD EPYC).", "Together these used 24 vCPU-minutes."]}}